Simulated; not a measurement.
{"formula": "CaLaPd5As2", "space_group": "P4/mmm", "property": "Bader charges", "method": {"name": "r²SCAN, with Bader's analysis of the density", "program": "our DFT code", "known_error": "In our tests on over 100 crystals, our DFT code's and VASP's mean charges of an element differed by 0.01 e in the median, and by about 0.3 e at most, in perchlorates, where our DFT code's match a calculation with all the electrons."}, "notes": ["A Bader charge is not an oxidation state: in a salt it's usually smaller, and in an alloy it also counts how the atoms share the space.", "Our own script averages the atoms' charges, and gives any maximum of the density on a bond between two like atoms of a non-metal or metalloid to those atoms.", "Electrons between the atoms, as in an electride, count as an atom's unless the density has a maximum there."], "structure": {"cell": {"a": 4.345, "c": 8.812}, "sites": [["Ca", "1a", 0, 0, 0], ["La", "1b", 0, 0, 0.5], ["Pd", "1c", 0.5, 0.5, 0], ["Pd", "4i", 0, 0.5, 0.2212], ["As", "2h", 0.5, 0.5, 0.3551]], "relaxed_in": "r²SCAN", "starting_structure": "a calculated one from the Alexandria database"}, "values": {"mean_charges_e": {"Ca": 1.36, "La": 1.67, "Pd": -0.46, "As": -0.35}, "mean_basin_volumes_Å3": {"Ca": 11.9, "La": 21.0, "Pd": 19.4, "As": 18.2}}, "ground_state": {"method": "r²SCAN", "program": "our DFT code", "energy_above_hull_meV_per_atom": 64, "magnetic_order": "none"}, "run_times": {"this_property": ["Our DFT code, r²SCAN single point with Bader charges (9 atoms, 512 k-points): 23 s on 4 vCPUs (AMD EPYC)."]}}